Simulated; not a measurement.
{"formula": "LiInTe2", "space_group": "I-42d", "property": "relaxed structure and ground state", "method": {"name": "PBEsol", "program": "dft", "in_general": "The crystal is relaxed with density functional theory in a plane-wave PAW code, using PBEsol, a GGA functional, with spin. DFT starts from a learned potential's guess (PET-MAD or PET-OMat) where that lies near the starting structure, and from the starting structure too where the guess goes far. A few collinear magnetic orders are tried wherever a moment survives, and the relaxation keeps the starting symmetry unless such an order lowers it. All this is at 0 K, for perfectly ordered crystals, without zero-point energy, spin–orbit coupling, a Hubbard U or long-range dispersion forces.", "caveats": ["Spin–orbit coupling, which is left out, may narrow this gap. In our tests on 257 tellurides, pooled over methods from PBE and r²SCAN to hybrids and G₀W₀, it took 0.2 eV off the gap in the median, and up to 0.6."]}, "structure": {"cell": {"a": 6.419, "c": 12.582}, "sites": [["Li", "4a", 0, 0, 0], ["In", "4b", 0, 0, 0.5], ["Te", "8d", 0.2411, 0.25, 0.125]], "relaxed_in": "PBEsol", "starting_structure": "a calculated one from the Materials Project", "before_relaxation": {"space_group": "I-42d", "cell": {"a": 6.487, "c": 12.648}, "sites": [["Li", "4a", 0, 0, 0], ["In", "4b", 0, 0, 0.5], ["Te", "8d", 0.2435, 0.25, 0.125]]}}, "values": {"volume_Å3_per_atom": 32.4, "density_g_per_cm3": 4.83, "formation_energy_eV_per_atom": -0.578, "band_gap_eV": 1.47, "least_direct_gap_eV": 1.47, "magnetic_order": "none"}, "notes_on_the_results": {"notes": ["Relaxed LiInTe₂: space group I-42d, 8 atoms in the primitive cell, 32.40 Å³ per atom, 4.83 g/cm³", "Neighbours: Li has 4 Te at 2.73 Å [LiTe₄ tetrahedron]. In has 4 Te at 2.79 Å [InTe₄ tetrahedron]. Te has 2 Li at 2.73 Å and 2 In at 2.79 Å.", "Formation energy: −0.578 eV per atom, from bcc Li (space group Im-3m), tetragonal In (space group I4/mmm) and trigonal Te (space group P3_121).", "Magnetism: no moments survive from a start with parallel spins.", "Band gap (PBEsol): 1.47 eV, direct, at Γ. Spin–orbit coupling, which is left out, may narrow this gap. In our tests on 257 tellurides, pooled over methods from PBE and r²SCAN to hybrids and G₀W₀, it took 0.2 eV off the gap in the median, and up to 0.6."]}, "run_times": {"this_calculation": ["PBEsol single point, 2 runs (8 atoms): 6 s (32 k-points, spin-polarised) and 8 s (147 k-points) on 4 vCPUs (AMD EPYC).", "PBEsol relaxation (8 atoms, 32 k-points, 6 steps): 7 s on 4 vCPUs (AMD EPYC).", "PBEsol single point with band energies, 2 runs (8 atoms, 32 k-points): 5 s (bands at 3 k-points) and 13 s (bands at 39 k-points) on 4 vCPUs (AMD EPYC).", "Together these used 2.6 vCPU-minutes."]}}